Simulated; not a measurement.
{"formula": "TaN", "space_group": "I4_1md", "property": "large polarons", "method": {"name": "r²SCAN, by Fröhlich's model and Feynman's solution of it, from the band masses, the Born charges and the vibrations at Γ", "program": "dft", "known_error": "In our tests on six simple semiconductors and halides, the electrons' coupling lay within 20% of the value that follows from measurements in five (listed by Devreese, arXiv:cond-mat/0004497) and was half of it in CuCl (whose measured phonon we took from memory), and holes, edges of d or f bands and compounds of Pb, Bi or Po weren't tested."}, "notes": ["Spin–orbit coupling is left out. Where an edge is made of the levels of Ta, other than s levels, it can change that carrier's mass severalfold, and the other values change with the mass.", "Masses are in electron masses, at the polar phonons' energy from each band edge, and α is the Fröhlich coupling. The model leaves out short-range forces, which can trap a carrier whatever its α.", "Here k is in the reciprocal vectors of the cell that is given.", "The remaining notes are on the crystal's structure and ground state.", "With spin–orbit coupling a gap in r²SCAN is usually too narrow, so it needn't be nearer the real one than the gap without."], "caution": "Some of these results are doubtful; see the notes after them.", "structure": {"cell": {"a": 2.901, "c": 10.239}, "sites": [["Ta", "4a", 0, 0, 0], ["N", "4a", 0, 0, 0.4185]], "relaxed_in": "r²SCAN", "starting_structure": "a calculated one from the Alexandria database"}, "values": {"electron_frohlich_coupling": 0.071, "electron_polaron_binding_meV": 4.8, "electron_polaron_mass_m_e": 0.5, "hole_frohlich_coupling": 0.041, "hole_polaron_binding_meV": 2.8, "hole_polaron_mass_m_e": 0.21, "mean_longitudinal_polar_phonon_meV": 68}, "ground_state": {"method": "r²SCAN", "program": "dft", "energy_above_hull_meV_per_atom": 60, "magnetic_order": "none"}, "notes_on_the_results": {"notes": ["ε∞ is 19.28 and ε₀ is 22.1, and 1/ε∞ − 1/ε₀, as a mean over directions, is 0.00647. The longitudinal polar modes that screen most lie at about 70 meV.", "Electrons, at a point near k = (0.24, 0.22, 0): the conductivity mass is 0.49, and α uses ⟨√m⟩² = 0.57. Summed over the polar modes, α is 0.07, and with a mean phonon of 68 meV the length √(ħ/2mω) is 9.9 Å. The polaron is bound by 4.8 meV, and its mass is 0.50. With the band's anisotropy, the coupling is taken to add to the polaron's mass as α = 0.09 would in a round band. By direction and band, the masses run from about 0.28 to 2.1 or more, so one mass stands for them only roughly.", "Holes, at a point near k = (0.32, 0, 1): the conductivity mass is 0.21, and α uses ⟨√m⟩² = 0.21. Summed over the polar modes, α is 0.04, and with a mean phonon of 68 meV the length √(ħ/2mω) is 16.3 Å. The polaron is bound by 2.8 meV, and its mass is 0.21.", "With so narrow a calculated gap, ε∞ and a light band's mass can be far off, and the polarons' values with them.", "The remaining notes are on the crystal's structure and ground state.", "The crystal lies 60 meV per atom above another structure of this formula, a measured one (COD 2106407) in space group P-62m.", "At its size, the gap in r²SCAN is typically 20 to 40% too narrow, by our tests, and can be under half the real one."]}, "run_times": {"this_property": ["r²SCAN DFPT Γ-point phonons, permittivity and Born charges with their ground state (4 atoms, 512 k-points, 1,728-point k-mesh for the density and further k-points of its own for the field's response): 90 s on 4 vCPUs (Intel Xeon).", "r²SCAN single point with band energies, 4 runs (4 atoms, 512 k-points): from 5 s (bands at 1 k-point) to 14 s (bands at 197 k-points) on 4 vCPUs (Intel Xeon), summing to 37 s.", "Together these used 8.5 vCPU-minutes."]}}